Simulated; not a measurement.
{"formula": "C9H10CeNO12", "space_group": "P-1", "property": "magnetic ground state among collinear orders", "method": {"name": "r²SCAN+rVV10", "program": "dft", "known_error": "On compounds of Ce, Yb and the actinides in our tests, it told rightly whether a magnet has a net moment or is an antiferromagnet in 29 of 41, and gave moments to 30 of 43 that have no magnetic order. Its competing phases and elements may have used any of our builds. Put on one zero, their energies agreed within 0.13 meV per atom in nine of ten, but about one magnetic run in fifty ended in another state."}, "notes": ["The moments are spins alone, and a site's is that within a sphere whose radius is about 0.4 of its atom's shortest bond.", "r²SCAN leaves the 4f electron of trivalent Ce at the Fermi level, which can make an insulator a metal. A partly filled 4f shell has several states in r²SCAN, and a calculation can end in one that is up to 0.1 eV per atom above the lowest.", "Beside the open 4f shell of trivalent Ce, Eu or Yb, the gap in r²SCAN+rVV10 usually opens at the 4f levels, and was 4 to 8 times too narrow in our tests on five oxides.", "The moment on Ce is the spin alone, without the orbital moment, which opposes the spin and is usually larger."], "caution": "Some of these results are doubtful; see the notes after them.", "values": {"magnetic_order": "antiferromagnetic", "kind_of_order_is_decided_in_this_method": false, "net_moment_μB_per_formula_unit": 0.0, "site_moments_μB": {"Ce": [0.92, -0.92]}, "list_of_orders": [{"order": "spins opposed in none of the Ce–Ce pairs at 5.66 Å, none at 6.37 Å, all at 6.78 Å and none at 6.86 Å", "energy_meV_per_magnetic_atom": -0.1}, {"order": "spins opposed in none of the Ce–Ce pairs at 5.66 Å, none at 6.37 Å, none at 6.78 Å and all at 6.86 Å", "energy_meV_per_magnetic_atom": -0.1}, {"order": "the ground state's order (spins opposed in all of the Ce–Ce pairs at 5.66 Å, all at 6.37 Å, all at 6.78 Å and all at 6.86 Å)", "energy_meV_per_magnetic_atom": -0.1}, {"order": "spins opposed in all of the Ce–Ce pairs at 5.66 Å, all at 6.37 Å, none at 6.78 Å and none at 6.86 Å", "energy_meV_per_magnetic_atom": -0.1}, {"order": "parallel spins", "energy_meV_per_magnetic_atom": 0}]}, "structure": {"cell": {"a": 8.209, "b": 8.991, "c": 9.442, "alpha": 97.27, "beta": 115.79, "gamma": 93.74}, "sites": [["N", "2i", 0.2249, 0.0817, 0.4724], ["H", "2i", 0.0826, 0.7347, 0.0549], ["H", "2i", 0.0972, 0.3195, 0.9414], ["H", "2i", 0.1166, 0.509, 0.6775], ["H", "2i", 0.2298, 0.6004, 0.8518], ["H", "2i", 0.3219, 0.7618, 0.7186], ["H", "2i", 0.3192, 0.0705, 0.0754], ["H", "2i", 0.3928, 0.7161, 0.0996], ["H", "2i", 0.4026, 0.4772, 0.1499], ["H", "2i", 0.4849, 0.498, 0.3306], ["H", "2i", 0.458, 0.3425, 0.9427], ["Ce", "2i", 0.1705, 0.3043, 0.3058], ["C", "2i", 0.1723, 0.2537, 0.6598], ["C", "2i", 0.2162, 0.101, 0.6109], ["C", "2i", 0.2242, 0.9943, 0.8524], ["C", "2i", 0.2507, 0.9873, 0.7045], ["C", "2i", 0.271, 0.9535, 0.421], ["C", "2i", 0.2868, 0.9492, 0.2686], ["C", "2i", 0.2964, 0.8528, 0.6503], ["C", "2i", 0.308, 0.8342, 0.5066], ["C", "2i", 0.3519, 0.684, 0.4511], ["O", "2i", 0.0426, 0.3125, 0.0143], ["O", "2i", 0.0925, 0.9161, 0.8474], ["O", "2i", 0.1238, 0.6011, 0.7494], ["O", "2i", 0.1763, 0.2816, 0.7937], ["O", "2i", 0.1407, 0.3442, 0.5609], ["O", "2i", 0.2213, 0.5794, 0.3913], ["O", "2i", 0.2858, 0.075, 0.2198], ["O", "2i", 0.3026, 0.8262, 0.2021], ["O", "2i", 0.35, 0.0768, 0.9812], ["O", "2i", 0.4188, 0.6293, 0.0426], ["O", "2i", 0.4214, 0.4192, 0.2357], ["O", "2i", 0.4866, 0.3302, 0.5242]], "relaxed_in": "r²SCAN+rVV10", "starting_structure": "a measured one from the Crystallography Open Database"}, "ground_state": {"method": "r²SCAN+rVV10", "program": "dft", "energy_above_hull_meV_per_atom": 106}, "notes_on_the_results": {"notes": ["By their coarse meshes of k-points, the list's energies can be several meV off.", "The lowest orders that were compared lie within 1 meV per magnetic atom of each other, so in this method the crystal would order only below about 10 K, if at all, unless other pairs of spins couple more strongly.", "The crystal's relaxation moved far from the starting structure.", "The magnetic order is undecided, since the lowest states are too close to rank with confidence. One of them has a net moment of 1.0 μB per formula unit, and the values are for another. Spins are opposed in all of the Ce–Ce pairs at 5.66 Å and in all at 6.37 Å. The spins form alternating (010) layers, 3.5 to 5.4 Å apart.", "This is the lowest state found from 17 collinear starts. The list's distances and energies, per Ce, are from rougher runs with fewer k-points, on the structure relaxed from parallel spins. With the full k-points, and relaxed only where that promised a gain, this state lies 0.1 meV per Ce below parallel spins. Relaxing this order promised next to no gain, so its structure is the one to which the parallel start relaxed. The list leaves out further states, from −0.1 up."]}}